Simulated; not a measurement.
{"formula": "Ca2Mg3Ag4", "space_group": "Cmce", "property": "Bader charges", "method": {"name": "r²SCAN, with Bader's analysis of the density", "program": "our DFT code", "known_error": "In our tests on over 100 crystals, our DFT code's and VASP's mean charges of an element differed by 0.01 e in the median, and by about 0.3 e at most, in perchlorates, where our DFT code's match a calculation with all the electrons."}, "notes": ["Sites are numbered by element in the order of the structure's list, and are given only where an element's atoms differ by 0.05 e or more.", "A Bader charge is not an oxidation state: in a salt it's usually smaller, and in an alloy it also counts how the atoms share the space.", "Our own script averages the atoms' charges, and gives any maximum of the density on a bond between two like atoms of a non-metal or metalloid to those atoms.", "Electrons between the atoms, as in an electride, count as an atom's unless the density has a maximum there."], "values": {"mean_charges_e": {"Ca": 1.37, "Mg": 1.34, "Ag": -1.69}, "charges_of_unlike_sites_e": {"Mg1": 1.38, "Mg2": 1.32, "Ag1": -1.35, "Ag2": -2.02}, "mean_basin_volumes_Å3": {"Ca": 15.6, "Mg": 8.9, "Ag": 36.0}}, "structure": {"cell": {"a": 6.131, "b": 16.994, "c": 7.753}, "sites": [["Ca", "8f", 0, 0.1008, 0.4041], ["Mg", "4a", 0, 0, 0], ["Mg", "8e", 0.25, 0.2642, 0.25], ["Ag", "8e", 0.25, 0.4303, 0.25], ["Ag", "8f", 0, 0.1674, 0.0163]], "relaxed_in": "r²SCAN", "starting_structure": "a calculated one from the Alexandria database"}, "ground_state": {"method": "r²SCAN", "program": "our DFT code", "energy_above_hull_meV_per_atom": 38, "magnetic_order": "none"}, "run_times": {"this_property": ["Our DFT code, r²SCAN single point with Bader charges (18 atoms, 216 k-points): 27 s on 16 vCPUs (Intel Xeon)."]}}